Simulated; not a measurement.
{"formula": "Nb2Mn", "space_group": "I4/mmm", "property": "plasma frequency and Fermi velocity", "method": {"name": "r²SCAN", "program": "The DFT code and BoltzTraP2 26.3.1", "known_error": "In our tests on 28 metals, its plasma frequencies missed the measured ones by 13% in the median and were mostly too high, most of all in the magnets Fe and FeSn, at 1.7 and 2.6 times the measured."}, "notes": ["BoltzTraP2 interpolated the bands from 387 irreducible k-points. The sums over the Fermi surface are at 300 K, without spin–orbit coupling. The plasma frequency is Drude's, unscreened. All electrons are taken to have one mean free path λ, which isn't calculated. Correlations that make electrons heavier are left out."], "structure": {"cell": {"a": 3.107, "c": 9.688}, "sites": [["Nb", "4e", 0, 0, 0.3445], ["Mn", "2a", 0, 0, 0]], "relaxed_in": "r²SCAN", "starting_structure": "a calculated one from the Alexandria database"}, "values": {"plasma_frequency_eV": 5.63, "rms_fermi_velocity_1e5_m_per_s": 6.32, "resistivity_times_mean_free_path_1e-16_ohm_m2": 10.4, "lowest_plasma_frequency_eV": 4.58, "highest_plasma_frequency_eV": 6.09, "resistivity_times_mean_free_path_along_best_axis_1e-16_ohm_m2": 8.89, "resistivity_times_mean_free_path_along_worst_axis_1e-16_ohm_m2": 15.9}, "ground_state": {"method": "r²SCAN", "program": "dft", "energy_above_hull_meV_per_atom": 82, "magnetic_order": "none"}, "notes_on_the_results": {"notes": ["The plasma frequency is 6.09 eV in the ab plane and 4.58 along c, with a root mean square of 5.63. On their own k-mesh, these sums have 0.47 states per eV and atom at the Fermi level.", "The resistivity times λ is 8.89 × 10⁻¹⁶ Ω m² in the ab plane and 15.9 along c, with a harmonic mean of 10.4."]}, "run_times": {"this_property": ["r²SCAN single point with band energies, 3 runs (3 atoms, 972 k-points): from 8 s (bands at 387 k-points) to 9 s (bands at 320 k-points) on 4 vCPUs (AMD EPYC), summing to 26 s.", "BoltzTraP2, band interpolation and Boltzmann transport, 2 runs (3 atoms, 5 bands): 10 s (161 irreducible k-points) and 10 s (387 irreducible k-points) on 4 vCPUs (Intel Xeon).", "Together these used 3.1 vCPU-minutes."]}}